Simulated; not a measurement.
{"material": "amorphous Hf₉₁Si₉ oxide", "family": "optical oxide films and glasses", "design": {"base": "Hf", "second": "Si", "second_percent": 9, "third": null, "third_percent": 0, "fourth": null, "fourth_percent": 0}, "nominal_atomic_percent": {"Hf": 30.33, "O": 66.67, "Si": 3.0}, "method": "One cell of this glass, which learned potentials quenched from the melt and DFT then relaxed. One cell's values scatter about the glass's. Springs kept the hot anions from pairing. So fast a quench leaves more disorder than a real glass has, and the composition may really crystallise or unmix. VASP then calculated the cells in r²SCAN+rVV10 at one k-point, without spin. A cell counts as relaxed if no force is over 0.15 eV/Å. A learned potential proposes how the ions follow a strain or a field, and directions in which it slides are pinned. That can leave one cell's modulus a fifth too high. The moduli are Voigt's averages, an upper bound. Neighbours are counted within 1.32 times the cation's usual distance to its three nearest anions, and their means are over the cations. The mean bond length averages each kind of bond's median. The formation energy is from the elements' crystals and molecules, whose runs had their own cutoff and k-meshes, with no correction. The electrons' responses are plain r²SCAN's. The spectrum is of independent electrons on a finer mesh, with the empty bands raised by HSE06's shift. Tauc's line is fitted where α is 30,000 to 200,000 per cm, and no gap is given where it ends well below the cells' lowest transitions. The index is at 633 nm, from ε∞ in a finite field, with that spectrum's dispersion.", "check_against_measurements": {"summary": "Against measurements on dense films and bulk glasses of oxides and oxynitrides, this method's mean error, and its root-mean-square error in a change, were: density 1% low and 5% (45 cases); Young's modulus 18% low and 21% (29 cases); index 1% high and 3% (34 cases); dielectric constant κ 3% low and 37% (76 cases); Tauc gap 13% low and 23% (31 cases, and 1 with no value). Over amorphous materials of all sorts, they were 1% high and 2% for 50 bond lengths, and 1% high and 13% for 53 coordination numbers. No formation energy or thermal conductivity was compared.", "properties": {"density": {"bar": "met", "least_change_taken_as_resolved": "12%"}, "Young's modulus": {"bar": "missed, with an error in a change of 21% (23% among films), against a bar of 11% and 64% for predicting no change", "least_change_taken_as_resolved": "26%"}, "refractive index": {"bar": "missed, with an error in a change of 4.1% among films, against a bar of 3.5% and 19% for predicting no change", "least_change_taken_as_resolved": "7%"}, "dielectric constant κ": {"bar": "missed, with an error in a change of 37% (45% among films), against a bar of 15% and 90% for predicting no change", "least_change_taken_as_resolved": "57%"}, "Tauc gap": {"bar": "missed, with an error in a change of 23%, against a bar of 9% and 39% for predicting no change", "least_change_taken_as_resolved": "26%"}, "mean bond length": {"bar": "missed, with an error in a change of 2.7% among films, against a bar of 2% and 22% for predicting no change", "least_change_taken_as_resolved": "4%"}, "mean coordination number": {"bar": "missed, with an error in a change of 13% (15% among films), against a bar of 10% and 69% for predicting no change", "least_change_taken_as_resolved": "17%"}}}, "atoms_in_the_cell": {"Hf": 30, "O": 66, "Si": 3}, "density_g_per_cm3": 8.826, "mean_coordination": 6.0, "mean_bond_length_angstrom": 2.075, "formation_energy_ev_per_atom": -3.643, "static_dielectric_constant": 18.812, "refractive_index": 2.044, "tauc_gap_ev": 5.556, "electronic_dielectric_constant": 4.063, "hse06_gap_between_levels_at_gamma_ev": 5.506, "failures": ["It gave no elastic constants. They came out unstable, which this method's noise can cause."], "structure_from_the_learned_potential": {"cubic_cell_side_angstrom": 10.751, "positions_angstrom": {"Hf": [[1.854, 8.992, 4.408], [5.781, 1.851, 2.458], [5.571, 5.94, 7.978], [10.445, 8.777, 8.676], [7.762, 6.851, 0.071], [7.326, 9.251, 8.305], [3.136, 2.951, 7.224], [6.988, 3.324, 10.141], [5.279, 7.948, 4.58], [4.211, 4.516, 4.783], [9.032, 8.714, 5.066], [2.097, 10.456, 9.499], [9.552, 5.498, 3.137], [3.236, 8.146, 7.547], [10.716, 0.711, 6.372], [10.704, 2.728, 0.834], [1.456, 2.958, 4.336], [2.058, 5.567, 1.756], [1.939, 0.412, 1.91], [3.253, 2.694, 10.741], [9.213, 0.788, 3.349], [0.739, 5.911, 5.895], [9.284, 5.698, 8.287], [3.676, 0.52, 5.239], [1.827, 5.519, 9.241], [3.977, 7.93, 0.357], [5.278, 5.161, 2.013], [5.147, 0.755, 8.687], [10.212, 8.481, 1.544], [6.94, 1.265, 5.62]], "O": [[6.914, 7.372, 8.865], [2.16, 0.483, 3.943], [8.024, 5.004, 4.335], [2.862, 9.717, 0.516], [9.479, 1.746, 7.53], [8.816, 10.431, 9.08], [0.414, 6.672, 2.111], [6.513, 3.536, 1.314], [3.473, 2.608, 4.936], [2.062, 7.156, 5.008], [8.009, 8.907, 0.528], [0.094, 4.718, 8.867], [1.91, 4.197, 6.109], [3.87, 1.432, 1.706], [2.746, 4.738, 3.504], [1.609, 1.355, 0.046], [9.621, 3.88, 1.927], [3.919, 9.307, 4.07], [3.717, 6.81, 1.999], [6.37, 10.478, 7.1], [5.444, 0.789, 4.304], [9.973, 7.016, 4.665], [5.285, 6.082, 3.932], [0.545, 10.637, 8.16], [1.694, 8.502, 8.794], [1.129, 9.288, 2.535], [5.766, 4.502, 9.226], [3.144, 1.457, 8.85], [0.191, 9.639, 5.413], [1.487, 2.531, 2.365], [5.374, 3.599, 3.475], [4.932, 7.479, 6.486], [5.914, 6.438, 0.643], [7.403, 5.562, 7.002], [6.255, 10.157, 9.859], [8.705, 6.833, 1.828], [4.253, 7.132, 9.135], [3.006, 3.943, 9.004], [8.219, 5.002, 9.968], [1.768, 1.613, 6.348], [7.092, 8.513, 4.682], [9.251, 9.498, 3.097], [1.398, 4.149, 0.338], [8.867, 8.804, 7.131], [0.313, 4.654, 4.19], [3.819, 4.342, 1.017], [7.57, 1.819, 3.645], [9.618, 4.685, 6.466], [2.2, 6.717, 0.036], [2.813, 9.691, 6.251], [7.178, 1.763, 8.74], [2.292, 6.325, 7.461], [10.506, 1.798, 4.558], [4.562, 4.529, 6.768], [3.919, 9.819, 8.691], [8.653, 0.164, 5.35], [9.162, 2.238, 10.193], [10.583, 7.023, 7.415], [7.351, 3.11, 6.073], [10.464, 0.886, 1.786], [5.447, 9.008, 1.271], [6.967, 0.488, 1.465], [9.479, 7.291, 9.707], [4.734, 1.593, 6.835], [5.163, 2.124, 10.22], [0.137, 9.36, 10.644]], "Si": [[8.085, 4.539, 5.87], [6.683, 9.852, 0.691], [8.768, 1.311, 8.897]]}}, "structure_relaxed_by_dft": {"cubic_cell_side_angstrom": 10.691, "positions_angstrom": {"Hf": [[1.807, 8.941, 4.38], [5.745, 1.855, 2.47], [5.53, 5.888, 7.923], [10.38, 8.728, 8.623], [7.722, 6.783, 0.09], [7.257, 9.168, 8.246], [3.13, 2.927, 7.195], [6.964, 3.276, 10.109], [5.213, 7.903, 4.469], [4.093, 4.509, 4.78], [8.963, 8.658, 5.012], [2.068, 10.391, 9.444], [9.503, 5.453, 3.123], [3.226, 8.097, 7.474], [10.633, 0.714, 6.297], [10.646, 2.72, 0.79], [1.435, 2.909, 4.281], [2.069, 5.584, 1.738], [1.903, 0.397, 1.888], [3.239, 2.694, 0.016], [9.076, 0.788, 3.259], [0.751, 5.867, 5.867], [9.219, 5.667, 8.261], [3.659, 0.506, 5.187], [1.784, 5.496, 9.204], [4.023, 7.899, 0.371], [5.273, 5.13, 2.027], [5.115, 0.734, 8.659], [10.136, 8.439, 1.481], [6.888, 1.27, 5.61]], "O": [[6.942, 7.278, 8.83], [2.098, 0.487, 3.93], [7.959, 4.998, 4.312], [2.891, 9.677, 0.51], [9.359, 1.723, 7.437], [8.756, 10.346, 9.013], [0.386, 6.63, 2.076], [6.506, 3.542, 1.335], [3.455, 2.564, 4.895], [2.114, 7.116, 5.006], [8.029, 8.856, 0.535], [0.082, 4.629, 8.797], [2.022, 4.223, 5.98], [3.838, 1.424, 1.718], [2.672, 4.697, 3.441], [1.586, 1.365, 0.024], [9.554, 3.832, 1.918], [3.855, 9.293, 4.041], [3.713, 6.833, 2.055], [6.304, 10.385, 7.047], [5.429, 0.749, 4.268], [9.966, 6.975, 4.649], [5.241, 6.005, 3.94], [0.529, 10.59, 8.089], [1.679, 8.452, 8.711], [1.111, 9.22, 2.5], [5.765, 4.474, 9.198], [3.141, 1.455, 8.819], [0.17, 9.566, 5.401], [1.481, 2.506, 2.309], [5.256, 3.563, 3.445], [4.917, 7.451, 6.4], [5.847, 6.462, 0.64], [7.378, 5.565, 6.97], [6.242, 10.085, 9.85], [8.607, 6.781, 1.863], [4.283, 7.126, 9.062], [2.99, 3.939, 8.963], [8.196, 4.953, 9.948], [1.696, 1.685, 6.323], [7.029, 8.445, 4.615], [9.205, 9.428, 3.061], [1.387, 4.166, 0.337], [8.8, 8.716, 7.081], [0.281, 4.595, 4.202], [3.81, 4.359, 1.0], [7.497, 1.899, 3.679], [9.573, 4.657, 6.44], [2.264, 6.717, 0.026], [2.763, 9.662, 6.225], [7.098, 1.724, 8.676], [2.307, 6.259, 7.429], [10.414, 1.757, 4.471], [4.567, 4.471, 6.743], [3.906, 9.748, 8.639], [8.572, 0.138, 5.275], [9.087, 2.213, 10.11], [10.545, 6.967, 7.412], [7.286, 3.116, 6.086], [10.384, 0.885, 1.746], [5.473, 9.003, 1.372], [7.079, 0.502, 1.525], [9.504, 7.232, 9.742], [4.716, 1.575, 6.797], [5.155, 2.087, 10.227], [0.199, 9.376, 10.564]], "Si": [[8.037, 4.524, 5.844], [6.714, 9.812, 0.739], [8.688, 1.279, 8.82]]}}, "run_times": ["melt and quench on the learned potential PET-MAD-S 1.6 (with VASP's single points, to correct its pressure), 6 runs (99 atoms): 4,457 to 7,037 s each on 4 vCPUs (AMD EPYC, Intel Xeon).", "r²SCAN+rVV10 relaxation in VASP, 6 runs (99 atoms): 257 to 619 s each on 16 vCPUs (AMD EPYC, Intel Xeon).", "r²SCAN response to a field in VASP, 4 runs (99 atoms): 782 to 2,155 s each on 16 vCPUs (AMD EPYC, Intel Xeon).", "r²SCAN+rVV10 force constants in VASP, 4 runs (99 atoms): 511 to 1,377 s each on 16 vCPUs (AMD EPYC, Intel Xeon).", "r²SCAN+rVV10 elastic constants in VASP, 5 runs (99 atoms): 797 to 1,665 s each on 16 vCPUs (AMD EPYC, Intel Xeon).", "HSE06 levels in VASP, 4 runs (99 atoms): 162 to 368 s each on 16 vCPUs (AMD EPYC, Intel Xeon).", "r²SCAN optical spectrum in VASP, 4 runs (99 atoms): 736 to 934 s each on 16 vCPUs (AMD EPYC).", "r²SCAN+rVV10 elastic constants in VASP, with no result: 864 s on 16 vCPUs (AMD EPYC)."]}